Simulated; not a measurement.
{"formula": "ScNi2Sn", "space_group": "P6_3/mmc", "property": "relaxed structure and formation energy", "method": {"name": "r²SCAN", "program": "dft", "known_error": "On alloys and other crystals with few anions or none in our tests, it missed measured formation enthalpies by 0.05 eV per atom and volumes by 1.5% on average. Its competing phases and elements may have used any of our builds. Put on one zero, their energies agreed within 0.13 meV per atom in nine of ten, but about one magnetic run in fifty ended in another state."}, "notes": ["A learned potential took the relaxation's first steps, and DFT finished it. No distortion of lower symmetry was looked for, except any that an order of spins or orbitals brings, so the crystal may be unstable against one.", "The values with spin–orbit coupling rest on a further run, with no atom moved. All the others leave it out.", "The hull is built from a list of measured and predicted phases of these elements, in the same method. Most of those were relaxed by a learned potential and then loosely by DFT, which in a few left the potential's cell as it was.", "In our tests the cohesive energies of 22 transition metals missed by 0.4 eV per atom on average, and a compound carries its elements' errors in proportion.", "The states at the Fermi level are averaged over about 0.1 eV.", "The formation energy is relative to hcp Sc (ferromagnetic in r²SCAN, unlike the real metal; the moments lower that metal by about 40 meV per Sc atom), ferromagnetic fcc Ni and grey Sn.", "r²SCAN puts grey tin, the reference for Sn, about 0.1 eV per atom too far below white tin, the metal (against the real difference in Mehl et al., arXiv:2010.07168). So a metal's formation energy can be about 0.1 eV too high for each Sn atom, as our fit to measured intermetallics also finds, with a wide scatter. That changes its energy above the hull only where elemental Sn is a competing phase."], "structure": {"cell": {"a": 4.235, "c": 8.125}, "sites": [["Sc", "2c", "1/3", "2/3", 0.25], ["Ni", "4f", "1/3", "2/3", 0.5889], ["Sn", "2a", 0, 0, 0]], "relaxed_in": "r²SCAN", "before_relaxation": {"source": "a calculated one from the Open Quantum Materials Database", "space_group": "P6_3/mmc", "cell": {"a": 4.275, "c": 8.099}, "sites": [["Sc", "2c", "1/3", "2/3", 0.25], ["Ni", "4f", "1/3", "2/3", 0.5892], ["Sn", "2a", 0, 0, 0]]}}, "values": {"formation_energy_eV_per_atom": -0.523, "energy_above_hull_meV_per_atom": 16, "cohesive_energy_eV_per_atom": 4.67, "band_gap_eV": 0.0, "states_at_fermi_level_per_eV_per_atom": 0.57, "unenhanced_sommerfeld_coefficient_mJ_per_K2_per_mol_of_atoms": 1.35, "density_g_per_cm3": 7.39, "volume_Å3_per_atom": 15.78, "magnetic_order": "none", "formation_energy_with_spin_orbit_eV_per_atom": -0.523, "band_gap_with_spin_orbit_eV": 0.0, "states_at_fermi_level_with_spin_orbit_per_eV_per_atom": 0.57, "dimensions_of_bonding": 3, "is_polar": false, "nearest_neighbours_Å": {"Ni–Sn": 2.55, "Sc–Ni": 2.75}, "neighbours": {"Sc": "8 Ni (2 at 2.75 and 6 at 2.77 Å) and 6 Sn at 3.18 Å", "Ni": "3 Sn at 2.55 Å, 4 Ni (1 at 2.62 and 3 at 2.84 Å) and 4 Sc (1 at 2.75 and 3 at 2.77 Å)", "Sn": "6 Ni at 2.55 Å and 6 Sc at 3.18 Å"}, "lowest_mixture_of_other_formulas": [{"formula": "Sc3Ni4Sn3", "space_group": "P3m1", "share_of_atoms": 0.625, "formation_energy_eV_per_atom": -0.634, "structure_is_from": "our own calculations"}, {"formula": "ScNi4Sn", "space_group": "F-43m", "share_of_atoms": 0.375, "formation_energy_eV_per_atom": -0.379, "structure_is_from": "the Materials Project"}], "energy_above_that_mixture_meV_per_atom": 16}, "measured": ["Measured on ScNi2Sn (Fm-3m): volume 15.10 Å³/atom (diffraction)."], "notes_on_the_results": {"notes": ["Another structure of this formula, a measured one (COD 1522180) in space group Fm-3m, lies 11 meV per atom below the crystal. That structure has a formation energy of −0.534 eV per atom and 15.0 Å³ per atom, and is listed with 4 atoms in its primitive cell. On its own mesh of k-points, that structure's gap is zero in r²SCAN.", "No lower state came from starting with parallel spins."]}, "run_times": {"relaxation_and_ground_state": ["The learned potential PET-OMat, first guess at the structure, which DFT may not use (8 atoms): 13 s on 4 vCPUs (AMD EPYC).", "r²SCAN single point, 5 runs (8 atoms): from 8 s (81 k-points, spin-polarised) to 15 s (864 k-points) on 4 vCPUs (AMD EPYC), summing to 54 s.", "r²SCAN relaxation (8 atoms, 405 k-points, 6 steps): 16 s on 4 vCPUs (AMD EPYC).", "r²SCAN single point with band energies (8 atoms, 405 k-points, bands at 158 k-points): 11 s on 4 vCPUs (AMD EPYC).", "r²SCAN single point with density of states (8 atoms, 196 k-points, 1,568-point k-mesh for the density of states): 14 s on 4 vCPUs (AMD EPYC).", "r²SCAN+SOC single point with density of states (8 atoms, 196 k-points, 1,568-point k-mesh for the density of states): 15 s on 16 vCPUs (AMD EPYC).", "Together these used 11 vCPU-minutes."]}}